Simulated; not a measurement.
{"formula": "Mg8Pd", "space_group": "I4/mmm", "property": "surface energy and work function", "of": {"face": "(1 0 1)", "termination": "3 Mg, with Mg2Pd at 1.13 Å beneath it as cut"}, "method": {"name": "r²SCAN on a slab", "program": "dft", "known_error": "In our r²SCAN tests, work functions were 0.2 eV too low on average and up to 0.7 (37 faces of 16 crystals), and five elements' mean surface energies within 21% of measurement; compounds' are untested."}, "notes": ["The surface stress is rough: in our test on one face of a metal, it went from 0.8 to 1.9 N/m with the mesh and the thickness.", "The cut breaks 44.6 Mg–Mg (2.99 to 3.48 Å) and 7.1 Mg–Pd (2.82 Å) bonds per nm², for the two new faces together.", "The slab is bare and stoichiometric. A learned potential (PET-OMat) chose its cut and starting positions, from which r²SCAN relaxed it, with its middle held. A reconstruction may have been missed, and no other thickness was tried."], "caution": "The crystal's structure or ground state is in some doubt; see the notes after the results.", "structure": {"cell": {"a": 10.309, "c": 3.485}, "sites": [["Mg", "8h", 0.3483, 0.3483, 0], ["Mg", "8i", 0.3328, 0, 0], ["Pd", "2a", 0, 0, 0]], "relaxed_in": "r²SCAN", "starting_structure": "a calculated one from the Alexandria database", "slab": {"atoms": 36, "thickness_A": 13.2, "surface_cell": {"a": 7.5, "b": 7.5, "gamma": 86.9}}}, "values": {"surface_energy_J_per_m2": 0.9, "work_function_eV": 3.52, "tensile_surface_stress_averaged_over_directions_N_per_m": 1.3, "outer_atoms_move_out_from_slab_middle_A": {"Mg": {"least": -0.18, "greatest": 0.05}}}, "ground_state": {"method": "r²SCAN", "program": "dft", "energy_above_hull_meV_per_atom": 47, "magnetic_order": "none"}, "notes_on_the_results": {"notes": ["Another cut of this face gives 0.88 J/m².", "The remaining notes are on the crystal's structure and ground state.", "The crystal's relaxation moved far from the starting structure."]}, "run_times": {"this_property": ["The learned potential PET-OMat, first guess at the structure, which DFT may not use (9 atoms): 8 s on 4 vCPUs (AMD EPYC).", "The learned potential PET-OMat, screening and relaxations of candidate slabs, 4 runs (at most 112 atoms): from 63 s (1 face) to 4.0 min (11 faces) on 16 vCPUs (AMD EPYC), summing to 7.6 min.", "r²SCAN relaxation in a fixed cell, 4 runs (cell with vacuum): from 21 s (27 atoms, 44 k-points, 4 steps) to 1.7 min (36 atoms, 25 k-points, 5 steps) on 16 vCPUs, summing to 3.5 min.", "r²SCAN single point, 7 runs: from 9 s (9 atoms, 1,280 k-points) to 2.0 min (72 atoms, 30 k-points, cell with vacuum) on 16 vCPUs, summing to 4.9 min.", "r²SCAN single point (9 atoms, 1,152 k-points): 96 s on 4 vCPUs (Intel Xeon).", "Together these used 4.4 vCPU-hours.", "These runs were for 4 cuts of its faces together."]}}